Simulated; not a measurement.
{"formula": "CaGa2O4", "space_group": "P2_1/c", "property": "point defect", "of": {"defect": "N on O's site", "site": ["O", "4e", 0.1362, 0.7426, 0.0702]}, "method": {"name": "HSE06 supercell at one k-point, with the atoms held where r²SCAN left them after a search in PBEsol, and corrected for its size", "program": "VASP 6.6.1, with our DFT code for the band gap and the permittivities, and pydefect 0.10.1 for the correction", "known_error": "Only two deep acceptors' levels were checked, which were 0.06 and 0.13 eV deeper than measured."}, "notes": ["Each charge's spin was chosen at a k-point that splits degenerate levels, and in PBEsol unless another came close there, so a higher one may be the true one. Only the nearest neighbours are listed, so longer bonds may be left out.", "The remaining notes are on the crystal's structure and ground state.", "The gap in r²SCAN is typically 20 to 30% too narrow, by our tests."], "caution": "Some of these results are doubtful; see the notes after them.", "structure": {"cell": {"a": 7.967, "b": 8.807, "c": 10.588, "beta": 94.86}, "sites": [["Ca", "4e", -0.0009, 0.2127, 0.1297], ["Ca", "4e", 0.4615, 0.236, 0.1468], ["Ga", "4e", 0.1749, 0.554, 0.1392], ["Ga", "4e", 0.2356, 0.059, 0.3698], ["Ga", "4e", 0.2898, 0.6096, 0.6177], ["Ga", "4e", 0.3011, 0.0951, 0.8907], ["O", "4e", 0.029, 0.5285, 0.825], ["O", "4e", 0.1362, 0.7426, 0.0702], ["O", "4e", 0.2085, 0.0703, 0.044], ["O", "4e", 0.2317, 0.2454, 0.2856], ["O", "4e", 0.2753, 0.0848, 0.5411], ["O", "4e", 0.2752, 0.587, 0.303], ["O", "4e", 0.3723, 0.5633, 0.7819], ["O", "4e", 0.4871, 0.6639, 0.5525]], "relaxed_in": "r²SCAN", "starting_structure": "a measured one from the Crystallography Open Database"}, "values": {"host_band_gap_eV": 4.88, "stable_charges": null, "transition_levels": [{"charges": "+3/+2", "above_valence_band_eV": 0.97, "below_conduction_band_eV": 3.91}, {"charges": "+2/0", "above_valence_band_eV": null, "below_conduction_band_eV": null}, {"charges": "0/-1", "above_valence_band_eV": 2.97, "below_conduction_band_eV": 1.91}]}, "ground_state": {"method": "r²SCAN", "program": "our DFT code", "energy_above_hull_meV_per_atom": 1, "magnetic_order": "none"}, "notes_on_the_results": {"notes": ["Charges from +3 to −1 were calculated, in a supercell of 112 atoms whose images lie 11.9 Å apart. There, at one mean-value k-point, away from Γ, VASP relaxed 20 defect structures with PBEsol, and then, with r²SCAN, the best at each charge that the defect held. A relaxation stops, often at its first step in the second functional, once it is predicted to gain under 4 meV more in the first or 8 meV in the second, and that gain is counted. One that runs out of steps may have up to 50 meV left. The size correction (after Kumagai and Oba) uses a static permittivity of 9.2 to 11.5 by axis. Of three sites it is on the one that is lowest at a charge of −1, by 0.01 and 0.03 eV in PBEsol. Its other charges were started only there, and on another site its levels may differ. Of the eight sites that O has, only three were calculated.", "VASP then ran HSE06 on five of the defect's structures and on the perfect cell, with the atoms held. Those are the states that were stable in r²SCAN or might become so, and the hybrid hasn't tested any other charge. The valence-band top is the perfect cell's highest level, moved by r²SCAN's step from its k-point to the true top, and the gap of 4.9 eV is HSE06's by our DFT code.", "The study in r²SCAN has these doubts. The closed shell at a charge of +1 came out unstable beside a stable open one, from whose structure it wasn't started. So a lower form or spin of it may have been missed, and its energy and levels aren't settled. The hybrid ran only on its structures, so a level beside a charge of +1 isn't settled here either.", "As the Fermi level rises through the gap, the defect's charge seems to go from +3 to +2, then 0, then −1. (+3/+2) lies 0.97 eV above the valence-band top and 3.91 eV below the conduction-band bottom. (+2/0) isn't settled, and came out 1.58 eV above the valence-band top and 3.30 eV below the conduction-band bottom. It takes more than one electron at once (negative U), and there the charge +1 lies 0.35 eV higher. (0/−1) lies 2.97 eV above the valence-band top and 1.91 eV below the conduction-band bottom.", "Counting from the valence-band top, the study from r²SCAN's energies, in the same gap, has (+3/+2) at 0.95 eV; (+2/0) at 1.44 eV; (0/−1) at 2.93 eV. Not all of that study's levels are settled.", "At a charge of −1, it has 2 Ga at 1.82 Å and 1 Ca at 2.30 Å, where O had 2 Ga at 1.83 Å and 1 Ca at 2.33 Å. At a charge of 0, with one unpaired electron and 87% of the atoms' spin on one N, it has 2 Ga at 1.88 Å and 1 Ca at 2.41 Å, where O had 2 Ga at 1.83 Å and 1 Ca at 2.33 Å. At a charge of +2, with one unpaired electron and 92% of the atoms' spin on one N and one O, it has 1 O at 1.35 Å and 2 Ga at 1.93 to 2.00 Å, where O had 2 Ga at 1.83 Å and 1 Ca at 2.33 Å (of which 1 Ca is now 3.97 Å away), and lies 1.5 Å off the site, and one O atom has moved 0.9 Å towards the defect's site. At a charge of +3, with two unpaired electrons and 89% of the atoms' spin on one N and one O, it has 1 O at 1.26 Å, where O had 2 Ga at 1.83 Å and 1 Ca at 2.33 Å (of which 1 Ca is now 2.82 Å away and 2 Ga are now 2.11 to 2.65 Å away), and lies 0.6 Å off the site, and one O atom has moved 1.6 Å towards the defect's site.", "At a charge of +3, HSE06 leaves a force of 1.3 eV/Å, net of any in the perfect cell, on an atom, so that state might gain up to some tenths of an eV by relaxing.", "In the study in r²SCAN, the last hole at a charge of +3 is bound hardly more deeply, if at all, than one that traps itself in the perfect crystal, which gains 1.22 eV with its self-interaction avoided. So it may belong or pass to the host, and that charge may not be stable. HSE06 often makes so wide a gap too narrow, by a few tenths of an eV or, in the widest, by over 2 eV, so levels may lie further from one edge or both than is given, and one just inside the true gap may be missed.", "Another form of this crystal is 3 meV per atom lower, so this one may be unstable to a distortion that this supercell can't hold."]}, "run_times": {"this_property": ["Our DFT code, r²SCAN single point (56 atoms, 18 k-points): 14 s on 16 vCPUs (AMD EPYC).", "Our DFT code, HSE06 single point (56 atoms, 8 k-points): 2.6 min on 32 vCPUs (AMD EPYC).", "Our DFT code, r²SCAN single point with band energies (56 atoms, 36 k-points, bands at 4 k-points): 22 s on 16 vCPUs (AMD EPYC).", "Our DFT code, r²SCAN DFPT Γ-point phonons, permittivity and Born charges with their ground state (56 atoms, 18 k-points, further k-points of its own for the field's response): 12 min on 16 vCPUs (AMD EPYC).", "pydefect, finite-size charge corrections, 26 runs: 2 to 3 s each on 4 vCPUs (AMD EPYC), summing to 64 s.", "Its runs, timed or not, include those on the perfect crystal, and the semilocal search for the defect's structures."]}}